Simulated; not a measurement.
{"formula": "K2ReCl5F", "space_group": "I4mm", "property": "refractive index and optical absorption", "method": {"name": "r²SCAN+rVV10 by independent particles, moved to HSE06's gap, without excitons, local fields, phonons or spin–orbit coupling", "program": "dft", "known_error": "We have no test on magnets, and in our tests on 54 other crystals with direct gaps over 1.2 eV, it missed the refractive index measured below the gap by 3% on average."}, "notes": ["In a magnet one shift for all transitions is crude, and those within an ion's own shell, which colour many such crystals, are missing. If p, d or f levels of Re form a band edge, spin–orbit coupling mixes them, which can brighten a weak or forbidden transition, though not one that parity forbids, and can shrink the spread between polarisations.", "Spin–orbit coupling, which is left out, may change the gap and this spectrum.", "The onsets share the error of HSE06's gap. In our one test on a magnet of a 4d or 5d metal HSE06's gap was about 2 eV wider than the measured one, and in 44 magnetic insulators of 3d metals it missed by 0.7 eV on average.", "The remaining notes are on the crystal's structure and ground state.", "Without a U, the gap in r²SCAN+rVV10 of a compound with moments on an open d shell can be several times too narrow.", "The magnetic orders were compared without spin–orbit coupling, which is strong on Re, and can change which is lowest.", "r²SCAN+rVV10 can choose the wrong magnetic order, or give one to a crystal that really has none."], "caution": "Some of these results are doubtful; see the notes after them.", "values": {"refractive_index_at_long_wavelengths": 1.79, "electronic_permittivity": 3.21, "refractive_index_at_589_nm": 1.84, "refractive_index_at_589_nm_by_polarisation": {"across c": 1.87, "along c": 1.78}, "birefringence_at_long_wavelengths": 0.078, "birefringence_at_589_nm": 0.095, "abbe_number": 21, "onset_of_direct_absorption_at_1_per_μm_eV": 3.38, "onset_above_band_gap_eV": 0.5, "onset_of_direct_absorption_at_10_per_μm_eV": 3.41, "direct_absorption_at_589_nm_per_μm": 0, "efficiency_of_an_ideal_solar_cell_0.5_μm_thick_by_direct_absorption_percent": 1.3}, "structure": {"cell": {"a": 6.869, "c": 9.364}, "sites": [["K", "4b", 0, 0.5, 0], ["Re", "2a", 0, 0, 0.2496], ["Cl", "2a", 0, 0, -0.0002], ["Cl", "8c", 0.2429, 0.2429, 0.251], ["F", "2a", 0, 0, 0.4581]], "relaxed_in": "r²SCAN+rVV10", "starting_structure": "a calculated one from the Alexandria database"}, "ground_state": {"method": "r²SCAN+rVV10", "program": "dft", "energy_above_hull_meV_per_atom": 25, "magnetic_order": "antiferromagnetic"}, "notes_on_the_results": {"notes": ["Every transition is moved up by 1.16 eV, which makes the least direct gap 2.93 eV, as in HSE06. The band gap in HSE06 is 2.88 eV, and without phonons nothing is absorbed between the two.", "The transition across r²SCAN+rVV10's least direct gap is forbidden or nearly so: its Kane energy 2|p|²/m is under 0.01 eV. No transition at that point up to 3.0 eV higher has a mean Kane energy of 1 eV.", "Direct absorption that is under 1 per μm, but can still matter in a thick piece, begins at the least direct gap of 2.93 eV.", "Some polarisation reaches 1 per μm at 3.38 eV, and at 3.46 eV all of them do, a spread of 0.08 eV. By axis, it is first reached at 3.38 eV across c and 3.46 eV along c.", "Up to 10 eV, the mean ε₂, smoothed by 0.1 eV, has 7 peaks, of which the lowest in energy and the most prominent are 1.3 at 3.5 eV, 2.6 at 5.1 eV, 2.8 at 7.5 eV and 3.0 at 8.3 eV.", "Sunlight (AM1.5G) offers 2.5 mA/cm² above the band gap of 2.88 eV, of which a film 500 nm thick on a mirror, with no reflection at its front, absorbs 0.6. With only the radiative loss of a perfect absorber with that gap, a film's efficiency would be 1.3%.", "The order of its spins splits polarisations that the given structure makes alike, so the spread of the onsets is unsure, and the birefringence may owe something to that order."]}, "run_times": {"this_property": ["HSE06 single point with band energies (18 atoms, 3×3×3 k-mesh, bands at 5 k-points, spin-polarised): 65 s on 16 vCPUs (Intel Xeon).", "r²SCAN+rVV10 single point with independent-particle optics (18 atoms, 96 k-points, 24-point k-mesh for the optics, 166 bands, k·p interpolation between the k-points, spin-polarised): 28 s on 16 vCPUs (AMD EPYC).", "r²SCAN+rVV10 single point with independent-particle optics (18 atoms, 96 k-points, 1 k-point for the optics, 42 empty bands, spin-polarised): 51 s on 16 vCPUs (Intel Xeon).", "Together these used 38 vCPU-minutes."]}}